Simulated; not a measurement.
{"formula": "La2NiGe", "space_group": "P2_1/m", "property": "optical response and colour of a metal", "method": {"name": "r²SCAN", "program": "dft", "known_error": "In our tests on 21 metals, its reflectance near 633 nm missed the measured one by 4 percentage points in the median, but by 19 to 28 in copper, TiN and AuAl₂, and in an earlier test by 38 in VN."}, "notes": ["The spectrum is that of independent particles, without local fields or spin–orbit coupling. The free electrons' damping isn't calculated, but taken as 0.1 eV. The transitions between bands are smeared by 0.1 eV, and their lifetimes, which would smooth peaks and dips, are left out.", "A reflectance is a flat surface's at normal incidence, and the colour is that of its mirror reflection in daylight. They and ε are means over polarisations. The film is free-standing and has that mean ε, and the sunlight is AM1.5G. The sphere is far smaller than the wavelength, and a value for a range is a mean over photon energy.", "r²SCAN misplaces the f levels of La, so the transitions from or to them are unreliable.", "The lowest plasmon is taken as the first energy at which ε₁ rises through zero with an ε₂ under 2, or under 5 if that zero is sharp. The strongest peak of energy loss can lie far higher. Over 8 eV ε₁ often grazes zero, so the plasmon can be many eV wide, and another zero could have counted. Its energy hasn't been tested against measurement."], "caution": "The crystal's structure or ground state is in some doubt; see the notes after the results.", "structure": {"cell": {"a": 6.105, "b": 4.349, "c": 8.197, "beta": 109.51}, "sites": [["La", "2e", 0.2287, 0.25, 0.4105], ["La", "2e", 0.2369, 0.25, 0.9555], ["Ni", "2e", 0.5481, 0.25, 0.7673], ["Ge", "2e", 0.6722, 0.25, 0.2952]], "relaxed_in": "r²SCAN", "starting_structure": "a calculated one from the Alexandria database"}, "values": {"unscreened_plasma_energy_of_free_electrons_eV": 2.13, "least_unscreened_plasma_energy_over_polarisations_eV": 1.82, "polarisation_of_plasmon_and_onset": "in the direction in which the crystal conducts best", "lowest_plasmon_eV": 12.1, "interband_onset_eV": null, "reflectance_percent": {"450 nm": 48, "550 nm": 49, "633 nm": 47, "650 nm": 47}, "permittivity_at_633_nm": {"ε1": 3.3, "ε2": 16}, "interband_ε2": {"0.5 eV": 54, "0.75 eV": 33, "1 eV": 28, "1.25 eV": 23, "1.5 eV": 21, "2 eV": 16, "3 eV": 12, "5 eV": 7.5}, "colour_CIELAB": {"L*": 75, "a*": -1, "b*": 0, "C*": 1}, "sunlight_absorbed_by_an_opaque_piece_percent": 48, "daylight_through_a_10_nm_film_percent": 27, "width_of_hyperbolic_range_eV": 0.0, "absorption_of_a_small_sphere_in_water_um2_per_um3": {"400 to 700 nm": 17, "700 to 1350 nm": 6.1}, "mean_interband_ε2_from_800_to_2500_nm": 30}, "ground_state": {"method": "r²SCAN", "program": "dft", "energy_above_hull_meV_per_atom": 73, "magnetic_order": "none"}, "notes_on_the_results": {"notes": ["The free electrons' plasma energy is 2.13 eV (2.5 at 19° from c, 2.1 along b and 1.8 at 38° from a). The plasmon is given for light polarised in the direction in which the crystal conducts best. That polarisation's ε₁ first rises through zero at 0.37 eV, but with an ε₂ of 87 that is too damped to count as a plasmon. The lowest zero that is sharp, or has little loss, is the plasmon at 12.10 eV.", "For light polarised in the direction in which the crystal conducts best, the ε₂ of the transitions between bands is already over 1 at 0.3 eV, the lowest energy that is looked at, so no onset is given. A clear window, in which it stays under 1 just above the plasmon, is looked for only where the plasmon lies under 5 eV.", "At 633 nm, depending on the polarisation, the reflectance runs from 45 to 48%, a contrast of 3 points.", "The absorption of a small sphere of it in water has no strong, clear peak between 0.5 and 5 eV, but rises to 68 μm² per μm³ by 5 eV. The sphere's plasmon needs ε₁ near −3.5 and a small ε₂.", "From 0.3 eV, the lowest energy that is looked at, to 1.16 eV, ε₁ is negative for one polarisation and positive for another, and that is the widest of several such stretches. But to count as hyperbolic it has to be larger in size than ε₂ in both, and no such range is 0.05 eV wide. Within that stretch it comes nearest at 0.72 eV, where ε is −9.7 + 43i at 30° from a and 7.0 + 30i along b.", "The remaining notes are on the crystal's structure and ground state.", "Another structure of this formula, one built by analogy with a form of La₂NiBi, in space group Pnma, lies 72 meV per atom below the crystal."]}, "run_times": {"this_property": ["r²SCAN single point with independent-particle optics (8 atoms, 300 k-points, 150-point k-mesh for the optics, 171 bands, k·p interpolation between the k-points): 3.3 min on 4 vCPUs (Intel Xeon)."]}}